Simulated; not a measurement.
{"formula": "Mg6CrO8", "space_group": "Fm-3m", "property": "Bader charges", "method": {"name": "r²SCAN+U (U = 1 eV on Cr), with Bader's analysis of the density", "program": "our DFT code", "known_error": "In our tests on over 100 crystals, our DFT code's and VASP's mean charges of an element differed by 0.01 e in the median, and by about 0.3 e at most, in perchlorates, where our DFT code's match a calculation with all the electrons."}, "notes": ["Sites are numbered by element in the order of the structure's list, and are given only where an element's atoms differ by 0.05 e or more.", "A Bader charge is not an oxidation state: in a salt it's usually smaller, and in an alloy it also counts how the atoms share the space.", "Our own script averages the atoms' charges, and gives any maximum of the density on a bond between two like atoms of a non-metal or metalloid to those atoms.", "The remaining notes are on the crystal's structure and ground state.", "r²SCAN+U can choose the wrong magnetic order, or give one to a crystal that really has none."], "caution": "The crystal's structure or ground state is in some doubt; see the notes after the results.", "structure": {"cell": {"a": 8.378}, "sites": [["Mg", "24d", 0, 0.25, 0.25], ["Cr", "4a", 0, 0, 0], ["O", "8c", 0.25, 0.25, 0.25], ["O", "24e", 0.2294, 0, 0]], "relaxed_in": "r²SCAN+U (U = 1 eV on Cr)", "starting_structure": "a calculated one from the Alexandria database"}, "values": {"mean_charges_e": {"Mg": 1.75, "Cr": 2.04, "O": -1.57}, "charges_of_unlike_sites_e": {"O1": -1.74, "O2": -1.51}, "mean_basin_volumes_Å3": {"Mg": 4.5, "Cr": 6.5, "O": 14.2}}, "ground_state": {"method": "r²SCAN+U", "program": "our DFT code", "energy_above_hull_meV_per_atom": 26, "magnetic_order": "ferromagnetic", "kind_of_order_is_decided_in_this_method": false}, "notes_on_the_results": {"notes": ["The remaining notes are on the crystal's structure and ground state.", "The magnetic order is undecided, since the lowest states are too close to rank with confidence.", "The gap depends on the order: in r²SCAN+U and on the same k-points, another state, with opposed spins and no net moment, has a gap that is 0.12 eV wider.", "In our tests on oxides of tetravalent or pentavalent Cr, so narrow a gap in r²SCAN with a U was typically a quarter of HSE06's. So it may be several times too narrow, though the only one that we could set against measurement was too wide."]}, "run_times": {"this_property": ["Our DFT code, r²SCAN+U single point with Bader charges (15 atoms, 400 k-points, spin-polarised): 17 s on 16 vCPUs (AMD EPYC)."]}}